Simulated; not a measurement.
{"formula": "LaSe2", "space_group": "P2_1/c", "property": "surface energy and band edges", "of": {"face": "(1 0 0)", "termination": "Se, with La at 0.77 Å beneath it as cut"}, "method": {"name": "r²SCAN+rVV10 on a slab, with HSE06 for the band edges that are marked so", "program": "dft", "known_error": "In our tests on ten faces, ionisation energies were on average 0.4 eV off in HSE06 and 0.8 in r²SCAN, and up to 1.1 and 1.7 too low (MgO), and seven faces' affinities 0.3 and 0.4 eV off on average, and up to 0.9 and 1.2; the surface energy is untested."}, "notes": ["The cut breaks 11.0 La–Se (3.07 Å) bonds per nm², for the two new faces together.", "The slab is bare and stoichiometric. A learned potential (PET-OMat) chose its cut and starting positions, from which r²SCAN+rVV10 relaxed it, with its middle held. A reconstruction may have been missed."], "caution": "The crystal's structure or ground state is in some doubt; see the notes after the results.", "structure": {"cell": {"a": 8.585, "b": 4.262, "c": 8.516, "beta": 90.16}, "sites": [["La", "4e", 0.2236, 0.2211, 0.3727], ["Se", "4e", 0.1344, 0.7418, 0.1253], ["Se", "4e", 0.4978, 0.6762, 0.384]], "relaxed_in": "r²SCAN+rVV10", "starting_structure": "a calculated one from the Materials Project", "slab": {"atoms": 36, "thickness_A": 25.8, "surface_cell": {"a": 4.26, "b": 8.52, "gamma": 90.0}}}, "values": {"surface_energy_J_per_m2": 0.65, "ionisation_energy_eV": 5.27, "electron_affinity_eV": 4.83, "ionisation_energy_hse06_eV": 5.43, "electron_affinity_hse06_eV": 4.75, "gap_at_face_eV": 0.44, "tensile_surface_stress_averaged_over_directions_N_per_m": 2.1, "outer_atoms_move_out_from_slab_middle_A": {"Se": 0.07}}, "ground_state": {"method": "r²SCAN+rVV10", "program": "dft", "energy_above_hull_meV_per_atom": 0, "magnetic_order": "none"}, "notes_on_the_results": {"notes": ["The remaining notes are on the crystal's structure and ground state.", "In r²SCAN+rVV10, a gap as narrow as this crystal's is often half the real one, or less."]}, "run_times": {"this_property": ["The learned potential PET-OMat, first guess at the structure, which DFT may not use (12 atoms): 11 s on 4 vCPUs (AMD EPYC).", "The learned potential PET-OMat, screening and relaxations of candidate slabs, 3 runs (at most 128 atoms): from 60 s (1 face) to 5.8 min (15 faces) on 16 vCPUs (AMD EPYC), summing to 7.9 min.", "r²SCAN+rVV10 relaxation in a fixed cell, 6 runs (cell with vacuum): from 25 s (24 atoms, 18 k-points, 7 steps) to 2.5 min (36 atoms, 12 k-points, 7 steps) on 16 vCPUs, summing to 6.3 min.", "r²SCAN+rVV10 single point, 9 runs: from 10 s (12 atoms, 112 k-points) to 55 s (36 atoms, 28 k-points, cell with vacuum) on 16 vCPUs, summing to 4.1 min.", "r²SCAN+rVV10 single point, 3 runs (24 atoms, 8 k-points, cell with vacuum): 32 to 61 s each on 4 vCPUs (AMD EPYC), summing to 2.4 min.", "r²SCAN+rVV10 single point with band energies, 3 runs (36 atoms, cell with vacuum): from 77 s to 2.4 min (both of those: 28 k-points, bands at 26 k-points) on 16 vCPUs (AMD EPYC), summing to 5.1 min.", "r²SCAN+rVV10 single point with band energies, 2 runs (12 atoms, 72 k-points, bands at 1 k-point): 18 to 19 s each on 4 vCPUs (AMD EPYC).", "HSE06 single point with band energies (12 atoms, 72 k-points, bands at 2 k-points): 64 s on 16 vCPUs (AMD EPYC).", "HSE06 single point, 3 runs (24 atoms, 8 k-points, cell with vacuum): 51 to 72 min each on 16 vCPUs (AMD EPYC), summing to 2.9 h.", "Together these used 53 vCPU-hours.", "These runs were for 3 cuts of its faces together."]}}